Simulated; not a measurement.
{"formula": "ScOBr", "space_group": "Pmmn", "property": "lattice thermal conductivity", "of": {"temperature_K": 300}, "method": {"name": "the phonons' Boltzmann equation with three-phonon, four-phonon and isotope scattering, and wave-like tunnelling between branches, on forces from r²SCAN+rVV10", "program": "The DFT code, phono3py 4.13 and FourPhonon 1.3, with our own scripts for the force constants", "known_error": "In our test of r²SCAN+rVV10 near 300 K on 14 crystals of layers or chains, and none of molecules, it was typically a factor of 1.4 from the measured value, and mostly too high."}, "notes": ["The conductivity is a mean over directions, for the perfect lattice as it is at 0 K, whether or not that survives to this temperature.", "The force constants were fitted to the forces in 156 randomly displaced supercells, with Born charges found by perturbation theory with r²SCAN.", "Across weak bonds the value is the least sure: in three layered crystals, other random supercells moved it by 11 to 24%, and the ratio of the best direction to the worst by up to 37%.", "The strongest bonds set the cubic forces' share, which says little of a loosely held atom.", "The carriers' medians are weighted by the heat that each mode carries, and that of the free path needn't be the product of the other two. These medians follow whichever modes still carry the heat, so more scattering can raise them.", "The carriers' speed along a direction is only its part that way, and the figures that name no direction are of the mean.", "Branches are counted from the lowest at each wavevector.", "The phonons' mesh has 2,023 wavevectors, and a listed mode's share of the heat is that of all its equivalent wavevectors together. The modes nearest Γ also stand for the longer waves that the mesh misses, so their shares, and those of the lowest frequencies, depend on the mesh. The four-phonon rates are sampled at random, so the lifetime and share of a mode that is scattered mostly that way can be far off.", "Tunnelling between branches is in the conductivity, and is left out of the shares of the heat and of the medians.", "The grains' walls are taken to scatter every phonon. The values by axis within one grain have the bulk crystal's tunnelling.", "Wavevectors q are in the reciprocal axes of the conventional cell.", "The remaining notes are on the crystal's structure and ground state.", "The gap in r²SCAN+rVV10 is typically 20 to 30% too narrow, by our tests."], "caution": "The crystal's structure or ground state is in some doubt; see the notes after the results.", "values": {"conductivity_W_per_m_K": 6.1, "conductivity_by_axis_W_per_m_K": {"a": 8.8, "b": 8.8, "c": 0.62}, "isotopically_pure_conductivity_W_per_m_K": 6.1, "conductivity_in_100_nm_grains_W_per_m_K": 4.9, "conductivity_by_axis_within_one_100_nm_grain_W_per_m_K": {"a": 7.5, "b": 6.8, "c": 0.43}, "frequency_below_which_heat_is_carried_in_100_nm_grains_cm-1": {"50%": 129, "90%": 434}, "percent_of_heat_by_the_lowest_three_branches_in_100_nm_grains": 27, "lattice_thermal_diffusivity_mm2_per_s": 3.5, "isochoric_heat_capacity_MJ_per_m3_K": 1.73, "heat_carriers": {"median_free_path_nm": 7.9, "median_speed_km_per_s": 3.1, "median_lifetime_ps": 2.9, "percent_of_heat_capacity_that_carries_half_the_heat": 7.7}, "heat_carriers_along_the_best_direction": {"median_speed_km_per_s": 2.8, "median_lifetime_ps": 2.4, "percent_of_heat_capacity_that_carries_half_the_heat": 4.6}, "heat_carriers_along_the_worst_direction": {"median_speed_km_per_s": 1.5, "median_lifetime_ps": 23, "percent_of_heat_capacity_that_carries_half_the_heat": 0.12}, "frequency_below_which_heat_is_carried_cm-1": {"50%": 111, "90%": 419}, "percent_of_heat_by_frequency_cm-1": {"0 to 50": 26, "50 to 100": 20, "100 to 150": 17, "150 to 200": 6, "200 to 250": 7, "250 to 300": 4, "300 to 350": 3, "350 to 400": 5, "400 to 450": 6, "450 to 500": 3, "over 500": 4}, "percent_of_heat_by_branch": {"1": 9, "2": 15, "3": 13, "4": 14, "5": 7, "6": 4, "7 to 18": 38}, "modes_that_carry_the_most_heat": [{"branch": 2, "at": "q = (0, 1/17, 0)", "equivalent_wavevectors": 2, "frequency_cm-1": 19, "speed_km_per_s": 3.6, "lifetime_ps": 380, "percent_of_heat": 5.0}, {"branch": 2, "at": "q = (0, 1/17, 1/7)", "equivalent_wavevectors": 4, "frequency_cm-1": 22, "speed_km_per_s": 3.3, "lifetime_ps": 81, "percent_of_heat": 1.7}, {"branch": 2, "at": "q = (1/17, 0, 0)", "equivalent_wavevectors": 2, "frequency_cm-1": 19, "speed_km_per_s": 2.8, "lifetime_ps": 120, "percent_of_heat": 1.1}, {"branch": 3, "at": "q = (1/17, 0, 1/7)", "equivalent_wavevectors": 4, "frequency_cm-1": 36, "speed_km_per_s": 5.7, "lifetime_ps": 13, "percent_of_heat": 0.8}, {"branch": 2, "at": "q = (1/17, 1/17, 0)", "equivalent_wavevectors": 4, "frequency_cm-1": 24, "speed_km_per_s": 2.6, "lifetime_ps": 61, "percent_of_heat": 0.8}, {"branch": 3, "at": "q = (1/17, 0, 0)", "equivalent_wavevectors": 2, "frequency_cm-1": 34, "speed_km_per_s": 6.1, "lifetime_ps": 18, "percent_of_heat": 0.8}, {"branch": 2, "at": "q = (0, 2/17, 1/7)", "equivalent_wavevectors": 4, "frequency_cm-1": 37, "speed_km_per_s": 3.1, "lifetime_ps": 48, "percent_of_heat": 0.7}, {"branch": 2, "at": "q = (1/17, 1/17, 1/7)", "equivalent_wavevectors": 8, "frequency_cm-1": 26, "speed_km_per_s": 2.5, "lifetime_ps": 27, "percent_of_heat": 0.6}], "heat_capacity_weighted_anharmonic_linewidth_percent_of_frequency": 2.7, "that_linewidth_without_four_phonon_scattering_percent": 1.7, "cubic_forces_at_classical_thermal_displacements_percent_of_harmonic": 15, "four_phonon_percent_of_heat_carrying_phonons_scattering": 18, "tunnelling_percent_of_conductivity": 3}, "structure": {"origin_choice": 2, "cell": {"a": 3.547, "b": 3.936, "c": 8.656}, "sites": [["Sc", "2a", 0.25, 0.25, 0.1066], ["O", "2b", 0.25, 0.75, 0.0319], ["Br", "2b", 0.25, 0.75, 0.6654]], "relaxed_in": "r²SCAN+rVV10", "starting_structure": "a measured one from the Crystallography Open Database"}, "ground_state": {"method": "r²SCAN+rVV10", "program": "dft", "energy_above_hull_meV_per_atom": 0, "magnetic_order": "none"}, "notes_on_the_results": {"notes": ["The conductivity would be 55% higher without four-phonon scattering, and 4% lower in the relaxation-time approximation. The rise without four-phonon scattering is more than those collisions' share suggests, partly since it rests on modes with little other scattering, which are sampled coarsely.", "Our own correction for the longest sound waves, which phono3py's mesh samples poorly, gives 5% of the conductivity.", "Tunnelling isn't calculated again for the mean values without four-phonon scattering, with one isotope of each element and in grains, but is held at 0.17 W/(m K).", "By the fitted force constants, the lowest optical mode at Γ is 48 cm⁻¹, moving the atoms mostly along b, with 100% of its kinetic energy on Br; and the lowest mode of the waves that double the cell, at q = (1/2, 0, 1/2), is 15 cm⁻¹, moving the atoms mostly along b, with 100% of its kinetic energy on Br. Under 40 cm⁻¹ the fit can be off by tens of cm⁻¹, and can hide a weak instability.", "A separate calculation of its harmonic spectrum, by frozen waves, found no imaginary mode at its own wavevectors.", "The remaining notes are on the crystal's structure and ground state.", "Learned potentials relaxed some other structures of this formula and put them higher, and DFT didn't calculate them, so one may still be lower."]}, "run_times": {"this_property": ["Drawing of randomly displaced supercells: 1 s on 4 vCPUs (AMD EPYC).", "r²SCAN+rVV10 single point, 160 runs: from 6 s (18 atoms, 8 k-points) to 23 s (30 atoms, 8 k-points) on 4 vCPUs (AMD EPYC), summing to 35 min.", "r²SCAN DFPT permittivity and Born charges with their ground state (6 atoms, 80 k-points, further k-points of its own for the field's response): 20 s on 4 vCPUs (AMD EPYC).", "phono3py and FourPhonon, phonon Boltzmann transport with three-phonon scattering and randomly sampled four-phonon processes, after a fit of force constants to given forces (6 atoms, 2,023 three-phonon q-points): 4.4 min on 16 vCPUs (AMD EPYC).", "Together these used 3.6 vCPU-hours."]}}